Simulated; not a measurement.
{"formula": "Nb3WRe", "space_group": "Cmcm", "property": "orbital make-up of the electronic states", "method": {"name": "r²SCAN, with Löwdin's projections of the states", "program": "our DFT code", "known_error": "In our tests on 61 crystals, our DFT code and VASP agreed within 0.05 eV on a centre and 1 point on a share nine times in ten, but another choice of orbitals often changes a share by 10 to 60% of itself, and typically moves a centre by 0.1 eV, or by 0.3 for an early metal's d and 0.7 for a metal's p."}, "notes": ["Our DFT code projects the states on free atoms' orbitals, made orthogonal by Löwdin's method, and our own script averages over energy, so counts and shares are approximate.", "A shell's centre is the mean energy of the middle 80% of its filled states, over all its element's atoms, and its marks are the means around their 10% and 90% points. Its count includes its share of the bonds, so a formally empty shell has one too.", "Energies are from the Fermi level, and states are counted down to −12 eV, or −17 for Nb 4d and W 5d. A shell may have gaps between its marks, so its centre is a mean and needn't be a level. Weight in a distant band can pull a mark far out, and the centre too.", "Densities of states are of both spins, and are converged to about 5%, except beside narrow peaks and in dips. Those at the Fermi level are averaged over about 0.1 eV, so beside a steep edge they take in its tail.", "The rest of the states lies in shells that aren't named, such as most elements' outer s, or in no orbital, as between the atoms. Most metals' empty p shells aren't projected on, so their neighbours' counts and shares take in part of that weight.", "These states are calculated without spin–orbit coupling, which would split Re 5d and W 5d."], "structure": {"cell": {"a": 4.552, "b": 16.202, "c": 4.551}, "sites": [["Nb", "4c", 0, 0.0537, 0.25], ["Nb", "4c", 0, 0.2497, 0.25], ["Nb", "4c", 0, 0.446, 0.25], ["W", "4c", 0, 0.8498, 0.25], ["Re", "4c", 0, 0.6504, 0.25]], "relaxed_in": "r²SCAN", "starting_structure": "a calculated one from the Alexandria database"}, "values": {"filled_shells": {"Nb 4d": {"electrons_per_atom": 4.2, "centre_eV": -2.23, "lower_mark_eV": -4.3, "upper_mark_eV": -0.6}, "W 5d": {"electrons_per_atom": 5.0, "centre_eV": -2.08, "lower_mark_eV": -4.1, "upper_mark_eV": -0.6}, "Re 5d": {"electrons_per_atom": 5.9, "centre_eV": -2.5, "lower_mark_eV": -4.1, "upper_mark_eV": -0.8}}, "states_at_the_fermi_level_per_eV_per_atom": 0.53, "mean_states_per_eV_per_atom_in_ranges_from_the_fermi_level": {"−1.5 to 0 eV": 1.17, "−0.3 to 0 eV": 0.61, "0 to 0.3 eV": 0.42, "0 to 1.5 eV": 0.48}, "shares_at_the_fermi_level_percent": {"Nb 4d": 44, "W 5d": 22, "Re 5d": 16, "the rest": 19}, "states_at_the_fermi_level_per_eV_per_atom_of_its_element": {"Nb 4d": 0.38, "W 5d": 0.57, "Re 5d": 0.42}}, "ground_state": {"method": "r²SCAN", "program": "our DFT code", "energy_above_hull_meV_per_atom": 4, "magnetic_order": "none"}, "notes_on_the_results": {"notes": ["Within 1.5 eV of the Fermi level the density of states, per eV and atom and averaged over about 0.1 eV, is highest (1.62) at −0.95 eV. It stays above half of that from −2.73 to −0.38 eV, which reaches beyond those 1.5 eV. Within 1.5 eV of the Fermi level it is lowest (0.32) at +0.45 eV."]}, "run_times": {"this_property": ["Our DFT code, r²SCAN single point with density of states (10 atoms, 8×8×8 k-mesh, 15×15×15 k-mesh for the density of states): 70 s on 16 vCPUs (Intel Xeon)."]}}